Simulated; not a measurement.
{"formula": "AgAu9Sn2", "space_group": "P-1", "property": "Mössbauer parameters", "of": {"nucleus": "197Au"}, "method": {"name": "r²SCAN", "program": "dft", "known_error": "Those of linear gold(I) were 11 to 38% too small, and those of square-planar gold(III) up to 1.9 mm/s off, most of all where the measured one is near zero."}, "notes": ["Spin–orbit coupling is left out, which can move the gradients at and beside Au and Sn. In our tests it moved some heavy elements' by next to nothing, and Bi's in Bi₂Se₃ by over half.", "Where the asymmetry is near 1, the signs and Vzz's axis say little."], "structure": {"cell": {"a": 5.455, "b": 6.85, "c": 7.326, "alpha": 67.15, "beta": 85.86, "gamma": 76.98}, "sites": [["Ag", "1a", 0, 0, 0], ["Au", "1d", 0.5, 0, 0], ["Au", "2i", 0.1383, 0.4067, 0.828], ["Au", "2i", 0.2018, 0.194, 0.2363], ["Au", "2i", 0.2239, 0.7715, 0.5062], ["Au", "2i", 0.2832, 0.0998, 0.6346], ["Sn", "2i", 0.3707, 0.5437, 0.2668]], "relaxed_in": "r²SCAN", "starting_structure": "a calculated one from the Alexandria database"}, "values": {"sites": {"Au1": {"isomer_shift_mm_per_s": null, "quadrupole_splitting_mm_per_s": 2.45, "Vzz_1e21_V_per_m2": 22.2, "asymmetry": 0.51, "Vzz_axis": "at 54° to its shortest bond (to Ag)"}, "Au2": {"isomer_shift_mm_per_s": null, "quadrupole_splitting_mm_per_s": -1.76, "Vzz_1e21_V_per_m2": -16.0, "asymmetry": 0.46, "Vzz_axis": "at 46° to its shortest bond (to Au)"}, "Au3": {"isomer_shift_mm_per_s": null, "quadrupole_splitting_mm_per_s": 1.98, "Vzz_1e21_V_per_m2": 18.0, "asymmetry": 0.47, "Vzz_axis": "at 67° to its shortest bond (to Au)"}, "Au4": {"isomer_shift_mm_per_s": null, "quadrupole_splitting_mm_per_s": 1.45, "Vzz_1e21_V_per_m2": 12.9, "asymmetry": 0.61, "Vzz_axis": "at 39° to its shortest bond (to Sn)"}, "Au5": {"isomer_shift_mm_per_s": null, "quadrupole_splitting_mm_per_s": -1.83, "Vzz_1e21_V_per_m2": -15.3, "asymmetry": 0.9, "Vzz_axis": "towards a neighbouring Au"}}}, "ground_state": {"method": "r²SCAN", "program": "dft", "energy_above_hull_meV_per_atom": 85, "magnetic_order": "none"}, "notes_on_the_results": {"notes": ["The parameters are for atoms at rest. Velocities are for the γ ray of 77.3 keV. The splitting has the sign of eQVzz, for the ground level's tabulated quadrupole moment Q of +547 mb (Stone, IAEA, INDC(NDS)-0833, 2021). A site's number counts its element's sites in the structure's order.", "At Au1 the isomer shift comes out as +1.01 mm/s.", "At Au2 the isomer shift comes out as +1.24 mm/s.", "At Au3 the isomer shift comes out as +0.86 mm/s.", "At Au4 the isomer shift comes out as +1.71 mm/s.", "At Au5 the isomer shift comes out as +0.60 mm/s.", "By Löwdin's projections in the DFT code, Au1's d orbitals hold 9.74 electrons, and dxy + dx²−y² − (dxz + dyz)/2 − dz² is −0.01, with z along the axis of Vzz; Au2's d orbitals hold 9.72 electrons, and dxy + dx²−y² − (dxz + dyz)/2 − dz² is 0.00, with z along the axis of Vzz; Au3's d orbitals hold 9.74 electrons, and dxy + dx²−y² − (dxz + dyz)/2 − dz² is −0.02, with z along the axis of Vzz. These counts move charge from anions to cations, so they compare only between sites with like neighbours, and to about 0.03 electron. A positive imbalance makes Vzz more positive, but uneven p orbitals, which aren't counted, often outweigh it.", "The isomer shift is against a source in Pt, from the density at the nucleus by a straight line that is fitted to the measured shifts of 12 sites. It misses those by nearly a fifth of their range, so the shift isn't given as a value."]}, "run_times": {"this_property": ["r²SCAN single point with electric field gradients (12 atoms, 840 k-points): 2.0 min on 16 vCPUs (Intel Xeon).", "r²SCAN single point with electric field gradients on a coarser k-mesh as a check (12 atoms, 420 k-points): 51 s on 16 vCPUs (Intel Xeon).", "r²SCAN single point (12 atoms, 420 k-points): 79 s on 16 vCPUs (Intel Xeon).", "Together these used 67 vCPU-minutes."]}}